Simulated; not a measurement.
{"formula": "Ba3Si2B6O16", "space_group": "P-1", "property": "point defect", "of": {"defect": "V on Si's site"}, "method": {"name": "r²SCAN supercell at one k-point, searched from several starting structures in PBEsol, corrected for its size, and set against HSE06's band edges", "program": "VASP 6.6.1, with our DFT code for the band edges and the permittivity, and pydefect 0.10.1 for the correction", "known_error": "Twenty-nine levels of Ti to Cu, nearly all in tetrahedral semiconductors, were 0.2 eV from measured ones on average, but both in gaps of over 3.5 eV were 0.8 too high; formation energies were 0.5 eV off for Schottky and Frenkel pairs, nearly all in halides, and a like calculation of neutral oxygen vacancies was 0.8 eV off."}, "notes": ["Charges from +1 to −3 were calculated, in a supercell of 108 atoms whose images lie 10.6 Å apart. There, at one mean-value k-point, away from Γ, VASP relaxed 26 defect structures with PBEsol, and then, with r²SCAN, the best at each charge that the defect held. A relaxation stops, often at its first step in the second functional, once it is predicted to gain under 4 meV more in the first or 8 meV in the second, and that gain is counted. One that runs out of steps may have up to 50 meV left. The size correction (after Kumagai and Oba) uses a static permittivity of 7.6 to 8.7 by axis.", "Only the nearest neighbours are listed, so longer bonds may be left out.", "The remaining notes are on the crystal's structure and ground state.", "The gap in r²SCAN is typically 20 to 30% too narrow, by our tests."], "caution": "Some of these results are doubtful; see the notes after them.", "values": {"stable_charges": null, "transition_levels": null, "formation_energy_with_fermi_level_at_valence_band_top_eV": null, "formation_energy_with_fermi_level_in_mid_gap_eV": null}, "structure": {"cell": {"a": 5.032, "b": 7.572, "c": 8.547, "alpha": 77.17, "beta": 77.73, "gamma": 87.36}, "sites": [["Ba", "1a", 0, 0, 0], ["Ba", "2i", 0.1211, 0.5798, 0.7341], ["Si", "2i", 0.2589, 0.1738, 0.5595], ["B", "2i", 0.3167, 0.7597, 0.296], ["B", "2i", 0.469, 0.3047, 0.9755], ["B", "2i", 0.4787, 0.0916, 0.253], ["O", "2i", 0.0287, 0.7267, 0.3888], ["O", "2i", 0.2003, 0.3242, 0.9943], ["O", "2i", 0.2786, 0.972, 0.6724], ["O", "2i", 0.2847, 0.1783, 0.3665], ["O", "2i", 0.3551, 0.6391, 0.1784], ["O", "2i", 0.3655, 0.9451, 0.2048], ["O", "2i", 0.4041, 0.7715, 0.8954], ["O", "2i", 0.4987, 0.7057, 0.4147]], "relaxed_in": "r²SCAN", "starting_structure": "a measured one from the Crystallography Open Database"}, "ground_state": {"method": "r²SCAN", "program": "our DFT code", "energy_above_hull_meV_per_atom": 0, "magnetic_order": "none"}, "notes_on_the_results": {"notes": ["The band edges are HSE06's, by our DFT code, 7.4 eV apart. Aligned by the mean electrostatic potential, HSE06's valence-band top lies 0.88 eV below r²SCAN's, and its conduction-band bottom 0.29 eV above r²SCAN's, whose gap is 6.21 eV with the supercell's settings. Unless it is said below, a deep level stays put while those edges move, so its depth changes by that edge's shift.", "The defect's levels aren't settled, since at a charge of −3 a run didn't finish or didn't settle.", "The study goes on without counting those runs of the defect, so none of the numbers below is settled. As the Fermi level rises through the gap, the defect's charge goes from +1 to 0, then −1, then −2. (+1/0) lies 2.83 eV above the valence-band top and 4.55 eV below the conduction-band bottom. (0/−1) lies 4.09 eV above the valence-band top and 3.28 eV below the conduction-band bottom. (−1/−2) lies 6.35 eV above the valence-band top and 1.02 eV below the conduction-band bottom. A missing state could only deepen the donor level.", "At a charge of +1, it has 4 O at 1.71 Å, where Si had 4 O at 1.63 Å. At a charge of 0, with one unpaired electron and 94% of the atoms' spin on one V, it has 4 O at 1.76 to 1.79 Å, where Si had 4 O at 1.63 Å. At a charge of −1, with two unpaired electrons and 96% of the atoms' spin on one V, it has 4 O at 1.84 to 1.89 Å, where Si had 4 O at 1.63 Å. At a charge of −2, with three unpaired electrons and 92% of the atoms' spin on one V, it has 4 O at 1.91 to 1.98 Å, where Si had 4 O at 1.63 Å.", "Formation energy, not settled: 0.97 eV with the Fermi level in mid-gap (−1.85 eV at the valence-band top and −3.33 eV at the conduction-band bottom), under the conditions of growth that favour the defect most, with chemical potentials, counted from the elements at 0 K, of −1.64 eV for V and −2.87 eV for Si, in equilibrium with solid BaB₄O₇ from the Materials Project, solid BaB₂O₄ from our own calculations, solid V₃BO₆ from the Materials Project and solid Ba₃V₂O₈ from the Materials Project. Where the energy is below zero, the defect would form until it had moved the Fermi level.", "At a charge of −1 the defect can capture a hole from the valence-band top, which frees 4.09 eV. Its luminescence isn't settled, since its levels aren't, so these numbers are only for information. The atoms then move, by 2.6 amu^½ Å in mass-weighted distance, and give 1.27 eV to phonons, so the emission peaks at 2.82 eV. Of that relaxation, 0.40 eV is the correction for the cell's size, mostly for the ions' polarisation beyond it. The motion and its forces are only those within the cell. By the forces that set off that motion, the phonons' mean energy is 98 meV, and so the Huang–Rhys factor is 13. That makes the band 0.83 eV wide at half its height in the cold, and 0.85 eV at 300 K. The two states' parabolas cross 1.6 eV up, which is the classical barrier to capture without light. Any error in HSE06's gap passes into these energies.", "At a charge of −3 at least one starting structure didn't settle, or rearranged the whole cell, and is left out. Where V has a partly filled d or f shell, its levels are less sure, since r²SCAN misplaces such a shell."]}, "run_times": {"this_property": ["Our DFT code, r²SCAN single point (27 atoms, 36 k-points): 5 s on 16 vCPUs (AMD EPYC).", "Our DFT code, HSE06 single point with band energies (27 atoms, 24 k-points, bands at 3 k-points): 3.8 min on 16 vCPUs (Intel Xeon).", "Our DFT code, r²SCAN single point with band energies (27 atoms, 72 k-points, bands at 4 k-points): 12 s on 16 vCPUs (Intel Xeon).", "Our DFT code, r²SCAN DFPT Γ-point phonons, permittivity and Born charges with their ground state (27 atoms, 36 k-points, further k-points of its own for the field's response): 5 s on one H100 GPU.", "pydefect, finite-size charge corrections, 26 runs: 2 to 3 s each on 4 vCPUs, summing to 57 s.", "Its runs, timed or not, include those on the perfect crystal, and any on an element, but not those behind its hull of competing phases."]}}